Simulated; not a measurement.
{"formula": "Y2PdIn", "space_group": "P4/mmm", "property": "optical response and colour of a metal", "method": {"name": "r²SCAN", "program": "dft", "known_error": "In our tests on 21 metals, its reflectance near 633 nm missed the measured one by 4 percentage points in the median, but by 19 to 28 in copper, TiN and AuAl₂, and in an earlier test by 38 in VN."}, "notes": ["The spectrum is that of independent particles, without local fields or spin–orbit coupling. The free electrons' damping isn't calculated, but taken as 0.1 eV. The transitions between bands are smeared by 0.1 eV, and their lifetimes, which would smooth peaks and dips, are left out.", "A reflectance is a flat surface's at normal incidence, and the colour is that of its mirror reflection in daylight. They and ε are means over polarisations. The film is free-standing and has that mean ε, and the sunlight is AM1.5G. The sphere is far smaller than the wavelength, and a value for a range is a mean over photon energy.", "The lowest plasmon is taken as the first energy at which ε₁ rises through zero with an ε₂ under 2, or under 5 if that zero is sharp. The strongest peak of energy loss can lie far higher. Over 8 eV ε₁ often grazes zero, so the plasmon can be many eV wide, and another zero could have counted. Its energy hasn't been tested against measurement."], "structure": {"cell": {"a": 3.543, "c": 7.662}, "sites": [["Y", "2g", 0, 0, 0.2228], ["Pd", "1c", 0.5, 0.5, 0], ["In", "1d", 0.5, 0.5, 0.5]], "relaxed_in": "r²SCAN", "starting_structure": "a calculated one from the Alexandria database"}, "values": {"unscreened_plasma_energy_of_free_electrons_eV": 4.48, "least_unscreened_plasma_energy_over_polarisations_eV": 4.05, "polarisation_of_plasmon_and_onset": "across c", "lowest_plasmon_eV": 11.73, "interband_onset_eV": null, "reflectance_percent": {"450 nm": 45, "550 nm": 51, "633 nm": 50, "650 nm": 50}, "permittivity_at_633_nm": {"ε1": 0.43, "ε2": 16}, "interband_ε2": {"0.5 eV": 27, "0.75 eV": 35, "1 eV": 25, "1.25 eV": 21, "1.5 eV": 16, "2 eV": 16, "3 eV": 11, "5 eV": 9.3}, "colour_CIELAB": {"L*": 76, "a*": 0, "b*": 5, "C*": 5}, "sunlight_absorbed_by_an_opaque_piece_percent": 45, "daylight_through_a_10_nm_film_percent": 30, "width_of_hyperbolic_range_eV": 0.0, "absorption_of_a_small_sphere_in_water_um2_per_um3": {"400 to 700 nm": 19, "700 to 1350 nm": 7.2}, "mean_interband_ε2_from_800_to_2500_nm": 25}, "ground_state": {"method": "r²SCAN", "program": "dft", "energy_above_hull_meV_per_atom": 40, "magnetic_order": "none"}, "notes_on_the_results": {"notes": ["The free electrons' plasma energy is 4.48 eV (4.7 across c and 4.1 along c). The plasmon is given for light polarised across c, where the crystal conducts best. That polarisation's ε₁ first rises through zero at 2.00 eV, but with an ε₂ of 14 that is too damped to count as a plasmon. The lowest zero that is sharp, or has little loss, is the plasmon at 11.73 eV.", "Up to 8 eV, the mean ε₂ of the transitions between bands has a local peak of 37 at 0.7 eV. For light polarised across c, the ε₂ of the transitions between bands is already over 1 at 0.3 eV, the lowest energy that is looked at, so no onset is given. A clear window, in which it stays under 1 just above the plasmon, is looked for only where the plasmon lies under 5 eV.", "At 633 nm, by axis, ε is −0.49 + 14i across c and 2.3 + 21i along c. Depending on the polarisation, it reflects 48% across c and 53% along c, a contrast of 5 points.", "The absorption of a small sphere of it in water has no strong, clear peak between 0.5 and 5 eV, but rises to 53 μm² per μm³ by 5 eV. The sphere's plasmon needs ε₁ near −3.5 and a small ε₂.", "From 2.37 eV to 3.34 eV, ε₁ is negative for one polarisation and positive for another, and that is the widest of several such stretches. But to count as hyperbolic it has to be larger in size than ε₂ in both, and no such range is 0.05 eV wide. Within that stretch it comes nearest at 3.04 eV, where ε is 2.0 + 12i across c and −2.7 + 9.1i along c."]}, "run_times": {"this_property": ["r²SCAN single point with independent-particle optics (4 atoms, 576 k-points, 71 bands, k·p interpolation between the k-points): 36 s on 4 vCPUs (AMD EPYC)."]}}